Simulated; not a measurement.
{"material": "K₀.₅Ag₀.₅NbO₃/KTa₀.₅Nb₀.₅O₃ on K₀.₅Ag₀.₅NbO₃(001)", "family": "junctions of perovskite oxides", "design": {"substrate": "K0.5Ag0.5NbO3", "face": "001", "first": "K0.5Ag0.5NbO3", "second": "KTa0.5Nb0.5O3"}, "junction": "K₀.₅Ag₀.₅NbO₃/KTa₀.₅Nb₀.₅O₃ on K₀.₅Ag₀.₅NbO₃(001)", "structure": "perovskite", "substrate": "K₀.₅Ag₀.₅NbO₃", "face": "(001)", "method": {"program": "dft", "version": "0.2.0 for most permittivities and relaxations of superlattices", "settings": "PAW at 520 eV. Each layer is relaxed in r²SCAN as a strained bulk crystal. Its band edges are those of a dielectric-dependent hybrid, which is PBE0 with its share of exact exchange set once to the inverse of the layer's electronic permittivity in r²SCAN. r²SCAN adds the shifts from a finer k-mesh and from spin–orbit coupling. The potentials at the atoms of an r²SCAN superlattice line up the two layers, whose middles are held while the interfaces relax, and the barriers are the mean of its two interfaces'."}, "check_against_measurements": {"summary": "The barrier for holes was compared with five measured junctions (Schafranek et al., 2011; Treske et al., 2015; Baniecki et al., 2017; Kim et al., 2019; Hoffmann et al., 2026), which are too few for a verdict. Two of the five are photoemission values that their authors think 0.3 and 0.4 eV too small, and two more junctions were left out since laboratories disagree. Its mean error was 0.58 eV in a value, more than the measured values' mean size of 0.34 eV, and 0.43 eV in a change between two junctions, which beats predicting no change (0.73 eV) only through one of the five. Two barriers calculated as 1.1 eV were measured as 0.16 and 0.30 eV, and one calculated as −0.54 eV as 0.15 eV. HSE06, which hadn't been chosen beforehand, did better on the same five, with 0.37 eV in a value and 0.16 eV in a change. The barrier for electrons did worse than predicting no change, with a mean error of 1.2 eV on six junctions, whose values were derived from valence offsets and gaps, or from tunnelling fits that their authors call underestimates (Kim et al., 2017 and 2019; Cho et al., 2021). Alloys and the gaps are unchecked.", "properties": {"barrier for holes": {"bar": "missed, with too few cases, an error in a change of 0.43 eV, against a bar of 0.35 and 0.73 for predicting no change, and an error in a value of 0.58 eV, against a bar of 0.17", "least_change_taken_as_resolved": "0.75 eV"}}, "failed": {"barrier for electrons": "an error in a change of 0.83 eV, against a bar of 0.13 and 0.27 for predicting no change"}}, "warnings": "An alloy is one small ordered cell, the interfaces are undoped, and the atoms don't vibrate. Whether a layer could be grown, or would relax its strain, separate or take another structure, is untested. Each bulk layer keeps a centre of inversion, so a ferroelectric is calculated unpolarised. The superlattice's free planes can polarise. In five junctions with a titanate, barring their moves in the plane changed the r²SCAN line-up by up to 0.05 eV. Relaxed in the DFT code's r²SCAN, eleven alloys' lattice constants lay from 0.1% below to 0.8% above the interpolated ones, so an alloy's strains can be out by that much. Two B cations in equal amounts are in rock-salt order, whose gap may be far from a random alloy's. The layers share an AO plane at one interface and a BO₂ plane at the other, and the barriers are the mean of the two. Those planes leave no charge even where the cations' valences differ, so any electron gas is left out.", "definitions": "The barrier for electrons is the second layer's conduction edge less the first's, and that for holes is the first's valence edge less the second's. Of the four methods, the last is the result, and the only one that the check against measurements speaks of. The substrate only sets the lattice in the plane. Strain is positive under tension, against a lattice that in an alloy is interpolated linearly between calculated ones.", "barriers_from_the_first_layer_into_the_second_eV": {"r²SCAN": {"electrons": 0.196, "holes": 0.205}, "HSE06": {"electrons": 0.226, "holes": 0.202}, "dielectric-dependent hybrid": {"electrons": 0.29, "holes": 0.365}, "that hybrid with spin–orbit coupling": {"electrons": 0.221, "holes": 0.377}}, "calculated_alignment": "straddling (type I)", "layers": [{"material": "K₀.₅Ag₀.₅NbO₃", "is_an_ordered_model_of_an_alloy": true, "strains_along_the_cell_vectors_in_the_plane_percent": [0.0, 0.0], "principal_strains_in_the_plane_percent": [0.0, 0.0], "strain_along_the_growth_percent": 0.51, "mean_bonds_A": {"Nb–O": 1.986}, "mean_B_O_B_angles_degrees": {"in the plane": 175.0, "across the plane": 174.5}, "electronic_permittivity_r2scan": 6.21, "share_of_exact_exchange": 0.161, "orbitals_of_the_edges_r2scan": {"valence": {"O 2p": 0.817, "Ag 4d": 0.181}, "conduction": {"Nb 4d": 1.0}}, "gap_eV": {"r²SCAN": 1.863, "HSE06": 2.756, "dielectric-dependent hybrid": 2.758, "that hybrid with spin–orbit coupling": 2.731}, "structure_before_relaxing_A": {"symbols": ["O", "O", "O", "O", "O", "O", "O", "O", "O", "O", "O", "O", "Nb", "Nb", "Nb", "Nb", "K", "Ag", "K", "Ag"], "cell": [[5.603, 0.0, 0.0], [0.0, 5.603, 0.0], [0.0, 0.0, 7.924]], "positions": [[1.260675, 1.540825, -0.198096], [4.062175, 1.260675, 0.198096], [1.540825, 4.342325, -0.198096], [4.342325, 4.062175, 0.198096], [0.280156, 0.0, 1.981], [2.521344, 2.8015, 1.981], [1.260675, 1.540825, 4.160096], [4.062175, 1.260675, 3.763904], [1.540825, 4.342325, 4.160096], [4.342325, 4.062175, 3.763904], [-0.280156, 0.0, 5.943], [3.081656, 2.8015, 5.943], [0.0, 0.0, 0.0], [2.8015, 2.8015, 0.0], [0.0, 0.0, 3.962], [2.8015, 2.8015, 3.962], [2.8015, 0.0, 1.981], [0.0, 2.8015, 1.981], [2.8015, 0.0, 5.943], [0.0, 2.8015, 5.943]]}, "structure_after_relaxing_A": {"symbols": ["O", "O", "O", "O", "O", "O", "O", "O", "O", "O", "O", "O", "Nb", "Nb", "Nb", "Nb", "K", "Ag", "K", "Ag"], "cell": [[5.603, 0.0, 0.0], [0.0, 5.603, 0.0], [0.0, 0.0, 7.964309]], "positions": [[1.358058, 1.443508, 7.86889], [4.159883, 1.35847, 0.001757], [1.443117, 4.24453, 7.962552], [4.244942, 4.159492, 0.095419], [0.054377, 0.077967, 1.991077], [2.720238, 2.749438, 1.991077], [1.358058, 1.443508, 4.077573], [4.159883, 1.35847, 3.980398], [1.443117, 4.24453, 3.983911], [4.244942, 4.159492, 3.886736], [5.548623, -0.077967, 5.973231], [2.882762, 2.853562, 5.973231], [-0.0, -0.0, -0.0], [2.8015, 2.8015, -0.0], [-0.0, -0.0, 3.982154], [2.8015, 2.8015, 3.982154], [2.805236, -0.004388, 1.991077], [0.003071, 2.797601, 1.991077], [2.797764, 0.004388, 5.973231], [-0.003071, 2.805399, 5.973231]]}}, {"material": "KTa₀.₅Nb₀.₅O₃", "is_an_ordered_model_of_an_alloy": true, "strains_along_the_cell_vectors_in_the_plane_percent": [-0.78, -0.78], "principal_strains_in_the_plane_percent": [-0.78, -0.78], "strain_along_the_growth_percent": 0.3, "mean_bonds_A": {"Ta–O": 1.987, "Nb–O": 1.989}, "mean_B_O_B_angles_degrees": {"in the plane": 180.0, "across the plane": 180.0}, "electronic_permittivity_r2scan": 5.28, "share_of_exact_exchange": 0.19, "orbitals_of_the_edges_r2scan": {"valence": {"O 2p": 1.0}, "conduction": {"Ta 5d": 0.426, "Nb 4d": 0.569}}, "gap_eV": {"r²SCAN": 2.265, "HSE06": 3.185, "dielectric-dependent hybrid": 3.413, "that hybrid with spin–orbit coupling": 3.329}, "structure_before_relaxing_A": {"symbols": ["O", "O", "O", "O", "O", "O", "O", "O", "O", "O", "O", "O", "Ta", "Nb", "Nb", "Ta", "K", "K", "K", "K"], "cell": [[5.603, 0.0, 0.0], [0.0, 5.603, 0.0], [0.0, 0.0, 8.023569]], "positions": [[1.260675, 1.540825, -0.200591], [4.062175, 1.260675, 0.200591], [1.540825, 4.342325, -0.200591], [4.342325, 4.062175, 0.200591], [0.280148, 0.0, 2.005892], [2.521352, 2.8015, 2.005892], [1.260675, 1.540825, 4.212375], [4.062175, 1.260675, 3.811194], [1.540825, 4.342325, 4.212375], [4.342325, 4.062175, 3.811194], [-0.280148, 0.0, 6.017677], [3.081648, 2.8015, 6.017677], [0.0, 0.0, 0.0], [2.8015, 2.8015, 0.0], [0.0, 0.0, 4.011785], [2.8015, 2.8015, 4.011785], [2.8015, 0.0, 2.005892], [0.0, 2.8015, 2.005892], [2.8015, 0.0, 6.017677], [0.0, 2.8015, 6.017677]]}, "structure_after_relaxing_A": {"symbols": ["O", "O", "O", "O", "O", "O", "O", "O", "O", "O", "O", "O", "Ta", "Nb", "Nb", "Ta", "K", "K", "K", "K"], "cell": [[5.603, 0.0, 0.0], [0.0, 5.603, 0.0], [0.000136, 0.0, 8.009922]], "positions": [[1.400508, 1.400613, 8.009815], [4.202448, 1.400437, 0.0001], [1.400688, 4.202563, 8.009823], [4.202627, 4.202387, 0.000108], [0.000157, 3.1e-05, 1.999436], [2.801411, 2.801531, 2.005525], [1.401016, 1.401063, 4.005061], [4.20194, 1.400887, 4.004854], [1.401195, 4.202113, 4.005069], [4.20212, 4.201937, 4.004861], [5.602979, -3.1e-05, 6.010486], [2.801725, 2.801469, 6.004397], [-0.0, 0.0, 0.0], [2.8015, 2.8015, 0.0], [6.8e-05, 0.0, 4.004961], [2.801568, 2.8015, 4.004961], [2.801547, 8e-06, 2.002411], [2.1e-05, 2.801508, 2.002551], [2.801589, -8e-06, 6.007512], [0.000115, 2.801492, 6.007372]]}}], "superlattice": {"thicknesses_A": {"K₀.₅Ag₀.₅NbO₃": 21.9, "KTa₀.₅Nb₀.₅O₃": 26.0}, "atoms_held": [1, 3, 6, 8, 11, 14, 17, 20, 23, 26, 29, 31, 34, 36, 39, 42, 45, 48, 51, 53, 56, 59, 63, 66, 70, 73, 76, 79, 82, 85, 89, 92, 95, 98, 102, 105, 108, 111, 115, 118], "structure_before_relaxing_A": {"symbols": ["O", "O", "O", "O", "O", "O", "O", "O", "O", "O", "O", "O", "O", "O", "O", "O", "O", "O", "O", "O", "O", "O", "O", "O", "O", "O", "O", "O", "O", "O", "O", "O", "O", "Nb", "Nb", "Nb", "Nb", "Nb", "Nb", "Nb", "Nb", "Nb", "Nb", "Nb", "K", "K", "K", "Ag", "Ag", "Ag", "K", "K", "Ag", "Ag", "Ag", "O", "O", "O", "O", "O", "O", "O", "O", "O", "O", "O", "O", "O", "O", "O", "O", "O", "O", "O", "O", "O", "O", "O", "O", "O", "O", "O", "O", "O", "O", "O", "O", "O", "O", "O", "O", "O", "O", "O", "Ta", "Ta", "Ta", "Nb", "Nb", "Nb", "Nb", "Nb", "Nb", "Nb", "Ta", "Ta", "Ta", "K", "K", "K", "K", "K", "K", "K", "K", "K", "K", "K", "K", "K"], "cell": [[5.603, 0.0, 0.0], [0.0, 5.603, 0.0], [0.000442, 0.0, 47.934096]], "positions": [[1.3585, 1.443508, 47.838677], [1.358058, 1.443508, 7.86889], [1.358058, 1.443508, 15.833199], [4.159883, 1.35847, 7.966066], [4.159883, 1.35847, 15.930375], [1.443559, 4.24453, 47.93234], [1.443117, 4.24453, 7.962552], [1.443117, 4.24453, 15.926861], [4.244942, 4.159492, 8.059728], [4.244942, 4.159492, 16.024037], [0.054377, 0.077967, 1.991077], [0.054377, 0.077967, 9.955386], [0.054377, 0.077967, 17.919695], [2.720238, 2.749438, 1.991077], [2.720238, 2.749438, 9.955386], [2.720238, 2.749438, 17.919695], [1.358058, 1.443508, 4.077573], [1.358058, 1.443508, 12.041882], [1.358058, 1.443508, 20.006191], [4.159883, 1.35847, 3.980398], [4.159883, 1.35847, 11.944707], [4.159883, 1.35847, 19.909016], [1.443117, 4.24453, 3.983911], [1.443117, 4.24453, 11.94822], [1.443117, 4.24453, 19.912529], [4.244942, 4.159492, 3.886736], [4.244942, 4.159492, 11.851045], [4.244942, 4.159492, 19.815354], [5.548623, 5.525033, 5.973231], [5.548623, 5.525033, 13.93754], [2.882762, 2.853562, 5.973231], [2.882762, 2.853562, 13.93754], [2.882762, 2.853562, 21.901849], [-0.0, -0.0, 0.0], [5.603, -0.0, 7.964309], [5.603, -0.0, 15.928618], [2.8015, 2.8015, 7.964309], [2.8015, 2.8015, 15.928618], [5.603, -0.0, 3.982154], [5.603, -0.0, 11.946463], [5.603, -0.0, 19.910772], [2.8015, 2.8015, 3.982154], [2.8015, 2.8015, 11.946463], [2.8015, 2.8015, 19.910772], [2.805236, 5.598612, 1.991077], [2.805236, 5.598612, 9.955386], [2.805236, 5.598612, 17.919695], [0.003071, 2.797601, 1.991077], [0.003071, 2.797601, 9.955386], [0.003071, 2.797601, 17.919695], [2.797764, 0.004388, 5.973231], [2.797764, 0.004388, 13.93754], [5.599929, 2.805399, 5.973231], [5.599929, 2.805399, 13.93754], [5.599929, 2.805399, 21.901849], [1.400406, 1.400613, 23.904223], [1.400542, 1.400613, 31.914145], [1.400678, 1.400613, 39.924067], [4.202482, 1.400437, 23.90443], [4.202618, 1.400437, 31.914352], [4.202754, 1.400437, 39.924274], [4.202448, 1.400437, 0.0001], [1.400586, 4.202563, 23.904231], [1.400722, 4.202563, 31.914153], [1.400858, 4.202563, 39.924075], [4.202661, 4.202387, 23.904438], [4.202797, 4.202387, 31.91436], [4.202933, 4.202387, 39.924282], [4.202627, 4.202387, 0.000108], [5.603191, 3.1e-05, 25.903766], [0.000327, 3.1e-05, 33.913688], [0.000463, 3.1e-05, 41.92361], [2.801445, 2.801531, 25.909855], [2.801581, 2.801531, 33.919777], [2.801717, 2.801531, 41.929699], [1.40105, 1.401063, 27.909391], [1.401186, 1.401063, 35.919313], [1.401322, 1.401063, 43.929235], [4.201974, 1.400887, 27.909184], [4.20211, 1.400887, 35.919106], [4.202246, 1.400887, 43.929028], [1.401229, 4.202113, 27.909399], [1.401365, 4.202113, 35.919321], [1.401501, 4.202113, 43.929243], [4.202154, 4.201937, 27.909191], [4.20229, 4.201937, 35.919113], [4.202426, 4.201937, 43.929035], [5.602877, 5.602969, 21.904894], [5.603013, 5.602969, 29.914816], [5.603149, 5.602969, 37.924738], [5.603285, 5.602969, 45.93466], [2.801759, 2.801469, 29.908727], [2.801895, 2.801469, 37.918649], [2.802031, 2.801469, 45.928571], [5.603034, -0.0, 23.90433], [5.60317, -0.0, 31.914252], [5.603306, -0.0, 39.924174], [2.801534, 2.8015, 23.90433], [2.80167, 2.8015, 31.914252], [2.801806, 2.8015, 39.924174], [2.8015, 2.8015, -0.0], [5.603102, -0.0, 27.909291], [5.603238, -0.0, 35.919213], [5.603374, -0.0, 43.929135], [2.801602, 2.8015, 27.909291], [2.801738, 2.8015, 35.919213], [2.801874, 2.8015, 43.929135], [2.801581, 8e-06, 25.906741], [2.801717, 8e-06, 33.916663], [2.801853, 8e-06, 41.926585], [5.603055, 2.801508, 25.906881], [5.603191, 2.801508, 33.916803], [5.603327, 2.801508, 41.926725], [2.801487, 5.602992, 21.90192], [2.801623, 5.602992, 29.911842], [2.801759, 5.602992, 37.921764], [2.801895, 5.602992, 45.931686], [5.603149, 2.801492, 29.911702], [5.603285, 2.801492, 37.921624], [5.603421, 2.801492, 45.931546]]}, "structure_after_relaxing_A": {"symbols": ["O", "O", "O", "O", "O", "O", "O", "O", "O", "O", "O", "O", "O", "O", "O", "O", "O", "O", "O", "O", "O", "O", "O", "O", "O", "O", "O", "O", "O", "O", "O", "O", "O", "Nb", "Nb", "Nb", "Nb", "Nb", "Nb", "Nb", "Nb", "Nb", "Nb", "Nb", "K", "K", "K", "Ag", "Ag", "Ag", "K", "K", "Ag", "Ag", "Ag", "O", "O", "O", "O", "O", "O", "O", "O", "O", "O", "O", "O", "O", "O", "O", "O", "O", "O", "O", "O", "O", "O", "O", "O", "O", "O", "O", "O", "O", "O", "O", "O", "O", "O", "O", "O", "O", "O", "O", "Ta", "Ta", "Ta", "Nb", "Nb", "Nb", "Nb", "Nb", "Nb", "Nb", "Ta", "Ta", "Ta", "K", "K", "K", "K", "K", "K", "K", "K", "K", "K", "K", "K", "K"], "cell": [[5.603, 0.0, 0.0], [0.0, 5.603, 0.0], [0.000442, 0.0, 47.934096]], "positions": [[1.407716, 1.394459, 47.908965], [1.358058, 1.443508, 7.86889], [1.361412, 1.440052, 15.850886], [4.159883, 1.35847, 7.966066], [4.163747, 1.362195, 15.931286], [1.404546, 4.200222, 47.931545], [1.443117, 4.24453, 7.962552], [1.439476, 4.241184, 15.928423], [4.244942, 4.159492, 8.059728], [4.239562, 4.165171, 16.009728], [0.026099, 0.033525, 1.991809], [0.054377, 0.077967, 9.955386], [0.035181, 0.052507, 17.923029], [2.767479, 2.77575, 1.990799], [2.720238, 2.749438, 9.955386], [2.747461, 2.767301, 17.921892], [1.373583, 1.428094, 4.043569], [1.358058, 1.443508, 12.041882], [1.383827, 1.417641, 19.962901], [4.175388, 1.369389, 3.981296], [4.159883, 1.35847, 11.944707], [4.184658, 1.385641, 19.91473], [1.431973, 4.228661, 3.982997], [1.443117, 4.24453, 11.94822], [1.417321, 4.221691, 19.916375], [4.231845, 4.172522, 3.921154], [4.244942, 4.159492, 11.851045], [4.218144, 4.186628, 19.867608], [5.559131, 5.535662, 5.973805], [5.548623, 5.525033, 13.93754], [2.870966, 2.843985, 5.973754], [2.882762, 2.853562, 13.93754], [2.828776, 2.81973, 21.907624], [0.004828, -0.00558, 2.4e-05], [5.603, 0.0, 7.964309], [5.601118, -0.001739, 15.930085], [2.8015, 2.8015, 7.964309], [2.802932, 2.803112, 15.930091], [5.603149, -0.003966, 3.982309], [5.603, 0.0, 11.946463], [5.602763, 0.000387, 19.916202], [2.805698, 2.801358, 3.98268], [2.8015, 2.8015, 11.946463], [2.797961, 2.799264, 19.916191], [2.804645, 5.598773, 1.988355], [2.805236, 5.598612, 9.955386], [2.802271, 5.601809, 17.924549], [0.004342, 2.795563, 1.999624], [0.003071, 2.797601, 9.955386], [0.001137, 2.797987, 17.919701], [2.79922, 0.002453, 5.971517], [2.797764, 0.004388, 13.93754], [5.602778, 2.80206, 5.975218], [5.599929, 2.805399, 13.93754], [5.598398, 2.802261, 21.895179], [1.396068, 1.403391, 23.882561], [1.400542, 1.400613, 31.914145], [1.401159, 1.400069, 39.922742], [4.19986, 1.399139, 23.903209], [4.202618, 1.400437, 31.914352], [4.20303, 1.400065, 39.923731], [4.204943, 1.398802, -0.001678], [1.400138, 4.203701, 23.901776], [1.400722, 4.202563, 31.914153], [1.401144, 4.201955, 39.923643], [4.198588, 4.205252, 23.920757], [4.202797, 4.202387, 31.91436], [4.203045, 4.201962, 39.924621], [4.207599, 4.196511, 0.023091], [5.608812, 0.004688, 25.900139], [0.000327, 3.1e-05, 33.913688], [0.002602, 0.0004, 41.922111], [2.795121, 2.795307, 25.907356], [2.801581, 2.801531, 33.919777], [2.800946, 2.79918, 41.929339], [1.40044, 1.400674, 27.911014], [1.401186, 1.401063, 35.919313], [1.402649, 1.399299, 43.933724], [4.201732, 1.400598, 27.906828], [4.20211, 1.400887, 35.919106], [4.203436, 1.399317, 43.928463], [1.400504, 4.201657, 27.907359], [1.401365, 4.202113, 35.919321], [1.40253, 4.200374, 43.928804], [4.201599, 4.201797, 27.903101], [4.20229, 4.201937, 35.919113], [4.203827, 4.200088, 43.923386], [5.582717, 5.576273, 21.909748], [5.601851, 5.601917, 29.913658], [5.603149, 5.602969, 37.924738], [5.597054, 5.594576, 45.931676], [2.802476, 2.802175, 29.90741], [2.801895, 2.801469, 37.918649], [2.810371, 2.807, 45.927957], [5.598935, -0.00155, 23.899927], [5.60317, 0.0, 31.914252], [5.603662, -0.000406, 39.923781], [2.80034, 2.802917, 23.900505], [2.80167, 2.8015, 31.914252], [2.801969, 2.800904, 39.924153], [2.80246, 2.792313, 0.000645], [5.602973, -2.2e-05, 27.907308], [5.603238, 0.0, 35.919213], [5.603986, -0.002247, 43.927293], [2.800787, 2.80085, 27.907581], [2.801738, 2.8015, 35.919213], [2.803343, 2.800059, 43.928677], [2.799819, 0.000269, 25.904858], [2.801717, 8e-06, 33.916663], [2.80233, -0.001037, 41.926379], [5.602138, 2.800955, 25.898575], [5.603191, 2.801508, 33.916803], [5.604088, 2.80022, 41.926626], [2.79952, 5.603423, 21.906744], [2.801542, 5.60271, 29.910809], [2.801759, 5.602992, 37.921764], [2.80432, 5.599171, 45.933177], [5.602783, 2.801456, 29.91056], [5.603285, 2.801492, 37.921624], [5.605165, 2.798488, 45.939586]]}}, "run_times": ["r²SCAN relaxation of a strained layer in the DFT code, 4 runs (20 atoms): 26 to 50 s each on 16 vCPUs (AMD EPYC, Intel Xeon).", "r²SCAN bands and permittivity of a strained layer in the DFT code, 2 runs (20 atoms): 59 to 101 s each on 16 vCPUs (AMD EPYC, Intel Xeon).", "r²SCAN, HSE06, dielectric-dependent hybrid and spin–orbit levels of a strained layer in the DFT code, 2 runs (20 atoms): 294 to 316 s each on 16 vCPUs (AMD EPYC).", "r²SCAN relaxation of the superlattice (120 atoms): 252 s on 16 vCPUs (Intel Xeon)."]}